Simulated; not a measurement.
{"film": "amorphous Ga–Zn oxide (Ga:Zn = 1:2)", "defect": "one H in an oxygen vacancy", "method": "Plane-wave PAW DFT in VASP 6.6.1, with the potentials In_d, Ga_d_GW, Zn, O and H, at 450 eV, in a periodic amorphous cell of about 72 metal atoms, made self-consistent at the one k-point (¼, ¼, ¼). Each run begins with a rough one in PBEsol, which in a charged cell gives a BRMIX warning, as it starts from neutral atoms. Every run is a single point at a structure that r²SCAN relaxed in our DFT code, in a cell that a learned potential had quenched. A defect's structure is a minimum from a search about one site. It needn't be the lowest there, nor its charge the stable one. The cell has one defect for about 100 O, and a uniform background cancels any charge. Its O are matched to the perfect film's by the least movement, which also names any vacant site, and a distance from the defect is from the nearest of that site and its H. r²SCAN and LAK are meta-GGAs, and HSE06 is a screened hybrid. A hyperfine coupling, as ESR or ENDOR sees it, is between the cell's one unpaired electron and a nucleus, with the atoms at rest, scalar relativity and no spin–orbit coupling. It has an isotropic (Fermi contact) part and a dipolar one, and its principal values include both. The core's polarisation is included for O, and left out for the metals. The nuclear g-factors are 5.586 for ¹H, −0.758 for ¹⁷O, 1.231 for ¹¹⁵In, 1.344 for ⁶⁹Ga and 0.350 for ⁶⁷Zn, from PySCF's table. An atom's spin is that within its own sphere, so the atoms' spins add up to less than one, and H's small sphere holds only about 37% of a neutral H atom's. The spread is the share of the atoms over which the spin lies, by the participation ratio of their spins' sizes. The pattern's standard deviation is that in field of all the ESR lines together, resolved splittings included, from the couplings of all the cell's In, Ga and H, taken as those isotopes, over all directions, at a g of 2 and in a much greater field. It isn't one line's width, and where one nucleus gives most of it, ESR may see separate lines. In, Ga and Zn count as bonded to O within 2.65, 2.35 and 2.5 Å, and to H within 2.45, 2.2 and 2.25, and H to O within 1.3.", "film's_making": "The film is modelled by 7 cubic, periodic and stoichiometric cells of 156 atoms, with no surface and no hydrogen of their own. A learned potential cooled each from a melt, at 30 K/ps from 1,900 to 700 K, at no pressure. Most compositions were cooled more slowly, but those like this one then tend to crystallise. 1 more of this film's cells was dropped for beginning to crystallise. r²SCAN relaxed the cells to zero pressure, though a cube keeps a shear stress of about 1 GPa, and aged them: it put a vacancy (neutral, and +2) or a proton at each O, or a hydride beside each metal atom, relaxed, undid that and relaxed again, and kept any form that was over 0.04 eV lower with no O–O or metal–metal bond. A wider search can still find lower ones. A sputtered or ALD film isn't made so, and its structure may differ.", "known_errors": "Such a form is almost never the stable one, and many sites have none. Of about 2,100, 99% lay over the mean of the two neighbouring charges in HSE06, and a neutral H atom by 1.7 to 3.2 eV. In eight small radicals in r²SCAN, each element's largest principal values were on average within 3% of those of PySCF with all electrons. In another, whose spin lies in a p orbital of O, r²SCAN's isotropic part there was 50% too large, and HSE06's 4%. At a Zn with spin in its d shell, the core's term that is left out can exceed the isotropic coupling. In six defects' cells in r²SCAN, four k-points moved the largest isotropic coupling by at most 3%, though in three the gap closed, so a larger cell, which wasn't tried, might not hold the electron so. LAK's and HSE06's values are at r²SCAN's structure, and would differ at their own. No second code has repeated a film.", "lab_check": "Against the largest principal values at ten nuclei, of interstitial Zn in ZnSe, H in CaF₂, muonium in MgO and the radicals ZnH, GaO and InO, HSE06's median miss was 5%, with eight within 30%, which passes our bars of 15% and three quarters. r²SCAN's was 5%, and LAK's 6%. But the only Ga and In among them, in GaO and InO, were 46 and 68% too small in HSE06, 30 and 44% in r²SCAN, and 10 and 12% in LAK. We found no measured coupling of a vacancy, or in a film.", "series": "Hyperfine couplings: single H atoms in oxygen vacancies in amorphous Ga–Zn oxide (Ga:Zn = 1:2)", "cell": {"name": "cell 2, site 131", "atoms_with_no_defect": "Ga24 Zn48 O84", "side_Å": 12.45, "film's_density_g/cm³": 5.14}, "charge": "0", "hydrogen_is": "H on metal", "metals_about_the_vacant_site_in_the_perfect_film": "Ga2Zn", "atoms_within_4_Å_of_the_defect_or_described_below,_by_their_numbers_in_this_cell,_xyz_in_Å": "the vacant site: -0.40 0.15 -1.13; H 155: 0.00 0.00 0.00; Ga 2: 1.47 0.40 -0.45; Ga 23: -1.96 0.74 -0.74; Zn 37: -1.16 -1.46 -2.21; O 115: 1.73 0.38 -2.25; Zn 41: 0.18 0.58 -3.49; O 84: -1.57 2.15 0.47; O 79: 2.58 -0.64 0.54; O 81: 1.81 2.20 -0.03; O 130: 0.80 -2.20 -2.28; Zn 53: 1.52 -1.69 1.79; O 110: -2.94 -0.53 0.26; Zn 59: 0.17 2.87 0.91; O 98: 0.13 -0.86 2.94; Zn 26: -2.07 -2.13 0.96; O 122: -2.92 1.91 -1.85; O 141: -3.00 -1.01 -2.57; O 104: -1.31 -2.88 -0.73; O 123: -0.68 -1.01 -4.24; O 76: -0.96 2.06 -3.90; O 145: 0.46 2.28 2.72; Ga 0: -0.43 0.85 3.47; O 112: 1.15 -3.34 0.72; Ga 4: 0.46 -3.47 -1.01; Zn 60: -2.44 3.58 -0.80; Ga 12: -3.59 -0.77 -4.26", "electrons": "one more than O²⁻, OH⁻, H⁻ and H₂ need", "energy_over_the_mean_of_the_two_neighbouring_charges'_forms_in_HSE06_in_dft,_which_is_positive_if_this_form_is_never_the_stable_one_eV": 1.13, "spin's_spread": {"r²SCAN": 0.047, "LAK": 0.045, "HSE06": 0.041}, "atom_with_the_most_spin_in_its_sphere": {"r²SCAN": "Ga 23", "LAK": "Ga 23", "HSE06": "Ga 23"}, "nuclei,_which_are_any_H_and_the_atoms_with_the_most_spin_or_contact_density": [{"nucleus": "¹H of atom 155", "neighbours_(and_how_many_O_each_metal_has)": "Ga at 1.58 Å (3 O); nearest O at 2.70 and 2.71 Å", "spin_in_s,_p_and_d": {"r²SCAN": "0.020 0.003 0.000", "LAK": "0.018 0.003 0.000", "HSE06": "0.019 0.003 0.000"}, "isotropic_coupling_MHz": {"r²SCAN": 81.5, "LAK": 73.9, "HSE06": 72.6}, "principal_values_MHz": {"r²SCAN": [74.5, 75.8, 94.1], "LAK": [66.6, 67.9, 87.1], "HSE06": [65.0, 66.6, 86.3]}}, {"nucleus": "⁶⁹Ga of atom 23", "neighbours": "O at 1.87, 1.89 and 1.90 Å; nearest metal Zn at 2.77 Å", "from_the_defect_Å": 1.71, "in_the_perfect_film": "O at 1.79, 1.85, 1.85 and 1.86 Å; nearest metal Zn at 3.07 Å", "moved_from_there_Å": 0.61, "spin_in_s,_p_and_d": {"r²SCAN": "0.108 0.098 0.006", "LAK": "0.113 0.102 0.005", "HSE06": "0.115 0.103 0.008"}, "isotropic_coupling_MHz": {"r²SCAN": 2119, "LAK": 2223, "HSE06": 2217}, "principal_values_MHz": {"r²SCAN": [2057, 2058, 2244], "LAK": [2155, 2155, 2360], "HSE06": [2151, 2151, 2350]}}, {"nucleus": "⁶⁷Zn of atom 37", "neighbours": "O at 1.93, 2.06, 2.09 and 2.14 Å; nearest metal Zn at 2.76 Å", "from_the_defect_Å": 2.09, "in_the_perfect_film": "O at 1.94, 1.99, 2.09, 2.13 and 2.15 Å; nearest metal Zn at 2.83 Å", "moved_from_there_Å": 0.14, "spin_in_s,_p_and_d": {"r²SCAN": "0.023 0.030 0.017", "LAK": "0.022 0.032 0.016", "HSE06": "0.025 0.033 0.015"}, "isotropic_coupling_MHz": {"r²SCAN": 104, "LAK": 95, "HSE06": 108}, "principal_values_MHz": {"r²SCAN": [95, 99, 118], "LAK": [85, 89, 110], "HSE06": [99, 102, 123]}}, {"nucleus": "¹⁷O of atom 141", "neighbours_(and_how_many_O_each_metal_has)": "Ga at 1.81 Å (4 O), Zn at 1.90 Å (4 O), Zn at 1.93 Å (4 O)", "from_the_defect_Å": 3.19, "in_the_perfect_film": "Ga at 1.80 Å (4 O), Zn at 1.91 Å (4 O), Zn at 1.94 Å (5 O)", "moved_from_there_Å": 0.15, "spin_in_s,_p_and_d": {"r²SCAN": "0.008 0.046 0.000", "LAK": "0.008 0.046 0.000", "HSE06": "0.008 0.044 0.000"}, "isotropic_coupling_MHz": {"r²SCAN": -71.7, "LAK": -71.1, "HSE06": -70.9}, "principal_values_MHz": {"r²SCAN": [-62.5, -62.7, -89.8], "LAK": [-62.3, -62.5, -88.3], "HSE06": [-61.8, -62.0, -88.8]}}, {"nucleus": "¹⁷O of atom 122", "neighbours_(and_how_many_O_each_metal_has)": "Ga at 1.87 Å (3 O), Zn at 1.92 Å (4 O), Zn at 2.02 Å (4 O), Zn at 2.17 Å (5 O)", "from_the_defect_Å": 3.15, "in_the_perfect_film": "Ga at 1.79 Å (4 O), Zn at 1.87 Å (4 O), Zn at 1.93 Å (4 O)", "moved_from_there_Å": 0.74, "spin_in_s,_p_and_d": {"r²SCAN": "0.005 0.042 0.000", "LAK": "0.005 0.045 0.000", "HSE06": "0.005 0.042 0.000"}, "isotropic_coupling_MHz": {"r²SCAN": -44.9, "LAK": -45.8, "HSE06": -45.0}, "principal_values_MHz": {"r²SCAN": [-36.2, -36.3, -62.3], "LAK": [-37.1, -37.2, -63.1], "HSE06": [-36.1, -36.4, -62.5]}}, {"nucleus": "⁶⁹Ga of atom 2", "neighbours": "O at 1.82, 1.82 and 1.88 Å; H at 1.58 Å; nearest metal Zn at 3.07 Å", "from_the_defect_Å": 1.58, "in_the_perfect_film": "O at 1.78, 1.83, 1.87 and 1.88 Å; nearest metal Ga at 2.93 Å", "moved_from_there_Å": 0.27, "spin_in_s,_p_and_d": {"r²SCAN": "0.015 0.021 0.004", "LAK": "0.016 0.022 0.004", "HSE06": "0.015 0.022 0.004"}, "isotropic_coupling_MHz": {"r²SCAN": 294, "LAK": 294, "HSE06": 297}, "principal_values_MHz": {"r²SCAN": [279, 280, 325], "LAK": [278, 279, 324], "HSE06": [281, 282, 327]}}, {"nucleus": "⁶⁹Ga of atom 12", "neighbours": "O at 1.81, 1.85, 1.86 and 1.91 Å; nearest metal Zn at 2.77 Å", "from_the_defect_Å": 4.57, "in_the_perfect_film": "O at 1.80, 1.85, 1.88 and 1.91 Å; nearest metal Zn at 2.84 Å", "moved_from_there_Å": 0.11, "spin_in_s,_p_and_d": {"r²SCAN": "0.003 0.002 0.001", "LAK": "0.002 0.002 0.001", "HSE06": "0.002 0.002 0.001"}, "isotropic_coupling_MHz": {"r²SCAN": 55.4, "LAK": 46.8, "HSE06": 45.3}, "principal_values_MHz": {"r²SCAN": [53.3, 53.8, 59.1], "LAK": [44.7, 45.1, 50.5], "HSE06": [43.3, 43.8, 49.0]}}], "ESR_pattern's_standard_deviation_mT": {"whole": {"r²SCAN": 85.6, "LAK": 89.7, "HSE06": 89.5}, "without_the_nucleus_that_adds_most": {"r²SCAN": 12.1, "LAK": 12.0, "HSE06": 12.1}}, "run_times": ["r²SCAN single point with spin, and hyperfine couplings, in VASP (156 atoms): 1,140 s on 16 vCPUs (AMD EPYC).", "LAK single point with spin, and hyperfine couplings, in VASP (156 atoms): 1,412 s on 16 vCPUs (AMD EPYC).", "HSE06 single point with spin, and hyperfine couplings, in VASP (156 atoms): 2,696 s on 32 vCPUs (Intel Xeon)."]}